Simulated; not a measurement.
{"formula": "C10H6O4N4", "space_group": "Fmmm", "property": "relaxed structure and formation energy", "method": {"name": "r²SCAN+rVV10", "program": "dft", "known_error": "On molecular and organic crystals with hydrogen in our tests, none with a Hubbard U, it put 14 formation energies 0.1 eV per atom below their measured enthalpies, and made volumes 5% too small, on average. Its competing phases and elements may have used any of our builds. Put on one zero, their energies agreed within 0.13 meV per atom in nine of ten, but about one magnetic run in fifty ended in another state."}, "notes": ["The hull is built from a list of measured and predicted phases of these elements, in the same method. Most of those were relaxed by a learned potential and then loosely by DFT, which in a few left the potential's cell as it was.", "The formation energy leaves out zero-point energy, which matters with so much hydrogen, and in our tests those of compounds rich in N–H bonds lay 0.06 to 0.19 eV per atom below their measured enthalpies.", "The cohesive energy is relative to free atoms, and not to free molecules.", "An organic compound can lie far above the hull and still keep, since its bonds change only over high barriers.", "A label such as C1 counts that element's sites, in the structure's order.", "The formation energy is relative to graphite, H₂ molecules, O₂ molecules and N₂ molecules.", "Our list of phases has no other structure of this formula, so none was compared.", "In a crystal of molecules, the gap in r²SCAN+rVV10 was typically 35 to 45% narrower than by G₀W₀ in our tests."], "structure": {"cell": {"a": 5.846, "b": 8.907, "c": 17.129}, "sites": [["C", "8h", 0, 0.1576, 0], ["C", "16m", 0, 0.0791, 0.07], ["C", "16m", 0, 0.1616, 0.144], ["H", "8h", 0, 0.2792, 0], ["H", "16m", 0, 0.1256, 0.2648], ["O", "16m", 0, 0.1985, 0.3521], ["N", "16m", 0, 0.077, 0.2088]], "relaxed_in": "r²SCAN+rVV10", "before_relaxation": {"source": "a measured one from the Crystallography Open Database", "space_group": "Fmmm", "cell": {"a": 6.117, "b": 8.97, "c": 17.25}, "sites": [["C", "8h", 0, 0.1568, 0], ["C", "16m", 0, 0.0784, 0.0693], ["C", "16m", 0, 0.1574, 0.144], ["H", "8h", 0, 0.2605, 0], ["H", "16m", 0, 0.123, 0.2519], ["O", "16m", 0, 0.2008, 0.3536], ["N", "16m", 0, 0.0773, 0.2081]]}}, "values": {"formation_energy_eV_per_atom": -0.312, "energy_above_hull_meV_per_atom": 213, "cohesive_energy_eV_per_atom": 5.38, "band_gap_eV": 2.13, "gap_is_direct": false, "least_direct_gap_eV": 2.14, "density_g_per_cm3": 1.83, "volume_Å3_per_atom": 9.29, "magnetic_order": "none", "dimensions_of_bonding": 0, "is_polar": false, "nearest_neighbours_Å": {"H–N": 1.05, "C–H": 1.08, "C–O": 1.25, "C–C": 1.39}, "neighbours": {"C1": "1 H at 1.08 Å and 2 C at 1.39 Å (C–C–C 119°)", "C2": "3 C (1 at 1.39, 1 at 1.41 and 1 at 1.46 Å)", "C3": "1 O at 1.25 Å, 1 N at 1.34 Å and 1 C at 1.46 Å", "H1": "1 C at 1.08 Å", "H2": "1 N at 1.05 Å, facing 1 O at 1.63 Å (N–H···O 179°)", "O": "1 C at 1.25 Å", "N": "1 H at 1.05 Å, 1 C at 1.34 Å and 1 N at 1.37 Å (C–N–N 124°)"}, "lowest_mixture_of_other_formulas": [{"formula": "NH4HCO3", "space_group": "Pccn", "share_of_atoms": 0.417, "formation_energy_eV_per_atom": -0.965, "structure_is_from": "the Materials Project"}, {"formula": "C", "share_of_atoms": 0.333}, {"formula": "C3H3O3N3", "space_group": "C2/c", "share_of_atoms": 0.167, "formation_energy_eV_per_atom": -0.711, "structure_is_from": "the Materials Project"}, {"formula": "N2", "space_group": "P4_2/mnm", "share_of_atoms": 0.083, "formation_energy_eV_per_atom": -0.047, "structure_is_from": "the Materials Project"}], "energy_above_that_mixture_meV_per_atom": 213}, "measured": ["Measured at an unlisted temperature: a = 6.117 Å, b = 8.970 Å and c = 17.250 Å (Yu et al., Dalton Transactions, 2009; COD 7002421). The relaxed volume is 5.8% smaller. In the measured cell, the relaxed fractional coordinates put every atom but H within 0.04 Å of its measured place, and every H within 0.23 Å. A measured place of H is often rough, above all where it was found with X-rays, which hardly see H and put it too near the atom that it is bonded to.", "Measured: volume 9.86 Å³/atom (293 K, diffraction)."], "notes_on_the_results": {"notes": ["DFT reaches this structure both by itself and after a learned potential has taken the relaxation's first steps. No distortion of lower symmetry was looked for, except any that an order of spins or orbitals brings, so the crystal may be unstable against one.", "Its volume ends 6% smaller than in the measured structure from which it began. The calculation leaves out thermal and zero-point expansion.", "The strongest bonds, judged by their lengths, form separate C₁₀H₆O₄N₄ groups, and the shortest contact between those is H–O at 1.63 Å. Between atoms other than H it is O–N at 2.68 Å.", "No moments survive from a start with parallel spins.", "The band gap is indirect, from Γ to a point near k = (0, 0.25, 0). At their nearest, the two edges' k-points lie 0.18 Å⁻¹ apart. The least direct gap lies at Γ. Here k is in the reciprocal axes of the conventional cell."]}, "run_times": {"relaxation_and_ground_state": ["The learned potential PET-MAD, first guess at the structure, which DFT may not use (24 atoms): 24 s on 4 vCPUs (AMD EPYC).", "r²SCAN+rVV10 single point (24 atoms, 48 k-points, spin-polarised): 6 s on 16 vCPUs (AMD EPYC).", "r²SCAN+rVV10 single point (24 atoms, 48 k-points, spin-polarised): 14 s on 4 vCPUs (AMD EPYC).", "r²SCAN+rVV10 relaxation, 5 runs (24 atoms): from 6 s (48 k-points, 2 steps) to 12 s (32 k-points, 9 steps) on 16 vCPUs, summing to 45 s.", "r²SCAN+rVV10 single point with band energies, 2 runs (24 atoms, 48 k-points): 5 s (bands at 18 k-points) and 7 s (bands at 55 k-points) on 16 vCPUs (AMD EPYC).", "Together these used 19 vCPU-minutes."]}}